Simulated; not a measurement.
{"formula": "RhPd2Au", "space_group": "R-3m", "property": "relaxed structure and formation energy", "method": {"name": "r²SCAN", "program": "dft", "known_error": "On alloys and other crystals with few anions or none in our tests, it missed measured formation enthalpies by 0.05 eV per atom and volumes by 1.5% on average. Its competing phases and elements may have used any of our builds. Put on one zero, their energies agreed within 0.13 meV per atom in nine of ten, but about one magnetic run in fifty ended in another state."}, "notes": ["A learned potential took the relaxation's first steps, and DFT finished it. No distortion of lower symmetry was looked for, except any that an order of spins or orbitals brings, so the crystal may be unstable against one.", "The values with spin–orbit coupling rest on a further run, with no atom moved and the spins started along c. All the others leave it out.", "The hull is built from a list of measured and predicted phases of these elements, in the same method. Most of those were relaxed by a learned potential and then loosely by DFT, which in a few left the potential's cell as it was.", "In our tests the cohesive energies of 22 transition metals missed by 0.4 eV per atom on average, and a compound carries its elements' errors in proportion.", "The states at the Fermi level are averaged over about 0.1 eV.", "The formation energy is relative to fcc Rh, fcc Pd (ferromagnetic in r²SCAN, unlike the real metal; the moments lower that metal by about 10 meV per Pd atom) and fcc Au.", "Our list of phases has no other structure of this formula, so none was compared.", "The magnetic orders were compared without spin–orbit coupling, which is strong on Rh, and can change which is lowest.", "r²SCAN can give a metal moments that are too large, or that the real one lacks, and can choose the wrong order."], "structure": {"cell": {"a": 2.795, "c": 27.338}, "sites": [["Rh", "3a", 0, 0, 0], ["Pd", "6c", 0, 0, 0.2532], ["Au", "3b", 0, 0, 0.5]], "relaxed_in": "r²SCAN", "before_relaxation": {"source": "a calculated one from the Alexandria database", "space_group": "R-3m", "cell": {"a": 2.813, "c": 27.518}, "sites": [["Rh", "3a", 0, 0, 0], ["Pd", "6c", 0, 0, 0.2535], ["Au", "3b", 0, 0, 0.5]]}}, "values": {"formation_energy_eV_per_atom": 0.03, "energy_above_hull_meV_per_atom": 86, "cohesive_energy_eV_per_atom": 4.24, "band_gap_eV": 0.0, "states_at_fermi_level_per_eV_per_atom": 0.93, "unenhanced_sommerfeld_coefficient_mJ_per_K2_per_mol_of_atoms": 2.2, "density_g_per_cm3": 13.81, "volume_Å3_per_atom": 15.41, "magnetic_order": "ferromagnetic", "kind_of_order_is_decided_in_this_method": true, "net_moment_μB_per_formula_unit": 2.01, "formation_energy_with_spin_orbit_eV_per_atom": 0.024, "band_gap_with_spin_orbit_eV": 0.0, "states_at_fermi_level_with_spin_orbit_per_eV_per_atom": 0.96, "dimensions_of_bonding": 3, "is_polar": false, "nearest_neighbours_Å": {"Rh–Pd": 2.72, "Au–Au": 2.79}, "neighbours": {"Rh": "6 Pd at 2.72 Å and 6 Rh at 2.79 Å [cuboctahedron]", "Pd": "3 Rh at 2.72 Å, 6 Pd at 2.79 Å and 3 Au at 2.86 Å [cuboctahedron]", "Au": "6 Au at 2.79 Å and 6 Pd at 2.86 Å [cuboctahedron]"}, "lowest_mixture_of_other_formulas": [{"formula": "Pd3Au", "space_group": "Pm-3m", "share_of_atoms": 0.5, "formation_energy_eV_per_atom": -0.055, "structure_is_from": "the Materials Project"}, {"formula": "PdAu", "space_group": "I4_1/amd", "share_of_atoms": 0.25, "formation_energy_eV_per_atom": -0.111, "structure_is_from": "our own calculations"}, {"formula": "Rh", "share_of_atoms": 0.25}], "energy_above_that_mixture_meV_per_atom": 86}, "run_times": {"relaxation_and_ground_state": ["The learned potential PET-MAD, first guess at the structure, which DFT may not use (4 atoms): 17 s on 4 vCPUs (AMD EPYC).", "r²SCAN single point, 9 runs: from 6 s (4 atoms, 675 k-points, light settings) to 14 s (8 atoms, 361 k-points, spin-polarised, light settings) on 4 vCPUs (AMD EPYC), summing to 88 s.", "r²SCAN single point, 5 runs (spin-polarised): from 13 s (8 atoms, 392 k-points, light settings) to 39 s (16 atoms, 400 k-points, light settings) on 16 vCPUs (AMD EPYC), summing to 2.0 min.", "r²SCAN relaxation (4 atoms, 675 k-points, spin-polarised, 6 steps): 23 s on 4 vCPUs (AMD EPYC).", "r²SCAN relaxation (4 atoms, 3,456 k-points, spin-polarised, 5 steps): 19 s on 16 vCPUs (AMD EPYC).", "r²SCAN single point (16 atoms, 200 k-points, spin-polarised, light settings): 58 s on 16 vCPUs (AMD EPYC).", "r²SCAN single point with band energies (4 atoms, 3,456 k-points, bands at 338 k-points, spin-polarised): 19 s on 16 vCPUs (AMD EPYC).", "r²SCAN single point with density of states (4 atoms, 2,646 k-points, spin-polarised): 14 s on 16 vCPUs (AMD EPYC).", "r²SCAN+SOC single point with density of states (4 atoms, 2,646 k-points): 61 s on 16 vCPUs (AMD EPYC).", "Together these used 87 vCPU-minutes."]}}